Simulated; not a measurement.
{"formula": "CsTl2WCl8", "space_group": "P2/m", "property": "relaxed structure and formation energy", "method": {"name": "r²SCAN+U+rVV10 (U = 3 eV on W)", "program": "dft", "known_error": "On oxides and halides with a U in our tests, it missed measured formation enthalpies by 0.03 eV per atom and volumes by 2% on average. Its competing phases and elements may have used any of our builds. Put on one zero, their energies agreed within 0.13 meV per atom in nine of ten, but about one magnetic run in fifty ended in another state."}, "notes": ["A learned potential took the relaxation's first steps, and DFT finished it. No distortion of lower symmetry was looked for, except any that an order of spins or orbitals brings, so the crystal may be unstable against one.", "The values with spin–orbit coupling rest on a further run, with no atom moved and the spins started along c. All the others leave it out.", "The hull is built from a list of measured and predicted phases of these elements, in the same method. Most of those were relaxed by a learned potential and then loosely by DFT, which in a few left the potential's cell as it was.", "The energies of the metals with a U, and of O₂, F₂ and Cl₂, each have a shift that is fitted to measured formation enthalpies.", "A label such as Cl1 counts that element's sites, in the structure's order.", "The formation energy is relative to bcc Cs, hcp Tl, W's fitted energy and Cl₂'s fitted energy.", "Our list of phases has no other structure of this formula, so none was compared.", "Its gap is called direct or indirect in the zone of the magnetic cell, which is twice as large as the crystal's primitive cell and folds its bands.", "The formation energy isn't corrected for spin–orbit coupling.", "The magnetic orders were compared without spin–orbit coupling, which is strong on W, and can change which is lowest.", "r²SCAN+U+rVV10 can choose the wrong magnetic order, or give one to a crystal that really has none.", "A U can give moments to a compound with one d electron that really has none, as it does the metal SrVO₃, and VO₂, whose ions really pair."], "caution": "Some of these results are doubtful; see the notes after them.", "structure": {"cell": {"a": 5.821, "b": 9.707, "c": 7.019, "beta": 111.43}, "sites": [["Cs", "1a", 0, 0, 0], ["Tl", "2l", 0.5, 0.229, 0.5], ["W", "1b", 0, 0.5, 0], ["Cl", "2m", 0.3653, 0, 0.7001], ["Cl", "2n", 0.4129, 0.5, 0.1988], ["Cl", "4o", 0.0619, 0.3258, 0.7861]], "relaxed_in": "r²SCAN+U+rVV10 (U = 3 eV on W)", "before_relaxation": {"source": "a calculated one from the Alexandria database", "space_group": "P2/m", "cell": {"a": 6.13, "b": 9.72, "c": 7.641, "beta": 110.05}, "sites": [["Cs", "1a", 0, 0, 0], ["Tl", "2l", 0.5, 0.2296, 0.5], ["W", "1b", 0, 0.5, 0], ["Cl", "2m", 0.4086, 0, 0.7122], ["Cl", "2n", 0.3936, 0.5, 0.1739], ["Cl", "4o", 0.0564, 0.3282, 0.8002]]}}, "values": {"formation_energy_eV_per_atom": -1.23, "energy_above_hull_meV_per_atom": 108, "band_gap_eV": 0.84, "gap_is_direct": true, "least_direct_gap_eV": 0.84, "density_g_per_cm3": 4.54, "volume_Å3_per_atom": 30.76, "magnetic_order": "antiferromagnetic", "kind_of_order_is_decided_in_this_method": true, "net_moment_μB_per_formula_unit": 0.0, "band_gap_with_spin_orbit_eV": 0.86, "dimensions_of_bonding": 3, "is_polar": false, "nearest_neighbours_Å": {"W–Cl": 2.3, "Tl–Cl": 2.89, "Cs–Cl": 3.5}, "neighbours": {"Cs": "8 Cl (2 at 3.50, 2 at 3.52 and 4 at 3.57 Å)", "Tl": "6 Cl (2 at 2.89, 2 at 3.29 and 2 at 3.30 Å, the nearest two 79° apart) [2 more Cl at 3.89 Å]", "W": "6 Cl (2 at 2.30 and 4 at 2.37 Å) [WCl₆ octahedron]", "Cl1": "2 Tl at 2.89 Å (101° apart) and 2 Cs at 3.50 and 3.52 Å", "Cl2": "1 W at 2.30 Å and 2 Tl at 3.30 Å", "Cl3": "1 W at 2.37 Å, 1 Tl at 3.29 Å and 1 Cs at 3.57 Å"}, "lowest_mixture_of_other_formulas": [{"formula": "Tl2WCl6", "space_group": "Fm-3m", "share_of_atoms": 0.583, "formation_energy_eV_per_atom": -1.171, "structure_is_from": "the Materials Project"}, {"formula": "Cs3Tl2Cl9", "space_group": "R-3c", "share_of_atoms": 0.259, "formation_energy_eV_per_atom": -1.575, "structure_is_from": "the Materials Project"}, {"formula": "Cs2WCl6", "space_group": "Fm-3m", "share_of_atoms": 0.083, "formation_energy_eV_per_atom": -1.737, "structure_is_from": "the Materials Project"}, {"formula": "CsWCl6", "space_group": "C2/c", "share_of_atoms": 0.074, "formation_energy_eV_per_atom": -1.378, "structure_is_from": "the Materials Project"}], "energy_above_that_mixture_meV_per_atom": 108}, "notes_on_the_results": {"notes": ["Through its 6 Cl, Tl shares edges with 2 Tl and 2 W. Through its 6 Cl, W shares edges with 4 Tl. That count leaves out Cs.", "Occupations of the d shells' natural orbitals, out of 1 for each spin, with U = 3 eV on W: W, majority 0.98, 0.46, 0.42, 0.39, 0.36 and minority 0.42, 0.41, 0.27 × 2, 0.19.", "The electrons with a U may settle in several states, and this is the lowest that a search found in this cell.", "The gap in r²SCAN+U+rVV10 may be too narrow, but a U on Mo or W can also open a gap in a crystal that is really a metal."]}, "run_times": {"relaxation_and_ground_state": ["The learned potential PET-MAD, first guess at the structure, which DFT may not use (12 atoms): 12 s on 4 vCPUs (AMD EPYC).", "r²SCAN+U+rVV10 single point, 5 runs: from 24 s (12 atoms, 24 k-points, spin-polarised) to 40 s (24 atoms, 8 k-points, spin-polarised, light settings) on 4 vCPUs (Intel Xeon), summing to 2.7 min.", "r²SCAN+U+rVV10 single point, 21 runs (spin-polarised): from 6 s (12 atoms, 48 k-points, light settings) to 34 s (24 atoms, 20 k-points, light settings) on 16 vCPUs, summing to 6.3 min.", "r²SCAN+U+rVV10 search for the lowest filling of the orbitals, 2 runs (spin-polarised, light settings): 2.6 min (24 atoms, 4 k-points) and 6.3 min (12 atoms, 8 k-points) on 4 vCPUs (Intel Xeon).", "r²SCAN+U+rVV10 relaxation (12 atoms, 48 k-points, spin-polarised, 8 steps): 50 s on 16 vCPUs (Intel Xeon).", "r²SCAN+U+rVV10 single point with band energies, 3 runs (24 atoms, spin-polarised): from 11 s (20 k-points, bands at 11 k-points) to 61 s (60 k-points, bands at 74 k-points) on 16 vCPUs, summing to 1.7 min.", "r²SCAN+U+rVV10+SOC single point with band energies (24 atoms, 20 k-points, bands at 11 k-points): 2.0 min on 16 vCPUs (Intel Xeon).", "Together these used 3.7 vCPU-hours."]}}